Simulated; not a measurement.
{"formula": "La6Pt4Bi", "space_group": "Cmcm", "property": "orbital make-up of the electronic states", "method": {"name": "r²SCAN, with Löwdin's projections of the states", "program": "our DFT code", "known_error": "In our tests on 61 crystals, our DFT code and VASP agreed within 0.05 eV on a centre and 1 point on a share nine times in ten, but another choice of orbitals often changes a share by 10 to 60% of itself, and typically moves a centre by 0.1 eV, or by 0.3 for an early metal's d and 0.7 for a metal's p."}, "notes": ["Our DFT code projects the states on free atoms' orbitals, made orthogonal by Löwdin's method, and our own script averages over energy, so counts and shares are approximate.", "A shell's centre is the mean energy of the middle 80% of its filled states, over all its element's atoms, and its marks are the means around their 10% and 90% points. Its count includes its share of the bonds, so a formally empty shell has one too.", "Energies are from the Fermi level, and states are counted down to −12 eV, or −17 for La 5d, Bi 6s and Bi 6p. A shell may have gaps between its marks, so its centre is a mean and needn't be a level. Weight in a distant band can pull a mark far out, and the centre too.", "Densities of states are of both spins, and are converged to about 5%, except beside narrow peaks and in dips. Those at the Fermi level are averaged over about 0.1 eV, so beside a steep edge they take in its tail.", "The rest of the states lies in shells that aren't named, such as most elements' outer s, or in no orbital, as between the atoms. Most metals' empty p shells aren't projected on, so their neighbours' counts and shares take in part of that weight.", "The d shell of La is wide enough to take in part of the neighbours' states, so its weight in the filled states and at the Fermi level can be too high.", "The f shell of La is empty in the free atom, so its count is mixed in from other states, and its weight in the filled states and at the Fermi level depends much on the projection.", "These states are calculated without spin–orbit coupling, which would split Bi 6p and Pt 5d."], "caution": "The crystal's structure or ground state is in some doubt; see the notes after the results.", "structure": {"cell": {"a": 4.365, "b": 14.147, "c": 21.63}, "sites": [["La", "4a", 0, 0, 0], ["La", "4c", 0, 0.1658, 0.25], ["La", "8f", 0, 0.2682, 0.5827], ["La", "8f", 0, 0.4632, 0.1556], ["Pt", "8f", 0, 0.0976, 0.1235], ["Pt", "8f", 0, 0.3629, 0.041], ["Bi", "4c", 0, 0.8438, 0.25]], "relaxed_in": "r²SCAN", "starting_structure": "a calculated one from the Alexandria database"}, "values": {"filled_shells": {"La 5d": {"electrons_per_atom": 2.0, "centre_eV": -2.59, "lower_mark_eV": -4.3, "upper_mark_eV": -0.3}, "La 4f": {"electrons_per_atom": 0.2, "centre_eV": -2.48, "lower_mark_eV": -4.0, "upper_mark_eV": -0.3}, "Pt 5d": {"electrons_per_atom": 8.9, "centre_eV": -3.7, "lower_mark_eV": -4.2, "upper_mark_eV": -3.2}, "Bi 6s": {"electrons_per_atom": 1.6, "centre_eV": -10.76, "lower_mark_eV": -10.9, "upper_mark_eV": -10.4}, "Bi 6p": {"electrons_per_atom": 3.7, "centre_eV": -2.22, "lower_mark_eV": -3.3, "upper_mark_eV": -1.1}}, "states_at_the_fermi_level_per_eV_per_atom": 0.59, "mean_states_per_eV_per_atom_in_ranges_from_the_fermi_level": {"−1.5 to 0 eV": 0.45, "−0.3 to 0 eV": 0.58, "0 to 0.3 eV": 0.64, "0 to 1.5 eV": 1.21}, "shares_at_the_fermi_level_percent": {"La 5d": 63, "La 4f": 7, "Pt 5d": 4, "Bi 6p": 3, "the rest": 23}, "states_at_the_fermi_level_per_eV_per_atom_of_its_element": {"La 5d": 0.68, "La 4f": 0.078, "Pt 5d": 0.058, "Bi 6s": 0.024, "Bi 6p": 0.18}}, "ground_state": {"method": "r²SCAN", "program": "our DFT code", "energy_above_hull_meV_per_atom": 30, "magnetic_order": "ferromagnetic", "kind_of_order_is_decided_in_this_method": false}, "notes_on_the_results": {"notes": ["Within 1.5 eV of the Fermi level the density of states, per eV and atom and averaged over about 0.1 eV, is highest (1.79) at +0.90 eV. Within 1.5 eV of the Fermi level it is lowest (0.13) at the lower end of that range.", "The remaining notes are on the crystal's structure and ground state.", "The magnetic order is undecided, since a rougher run with opposed spins, which are slight within the atomic spheres, ended near or below parallel spins and wasn't followed up. DFT often gives a metal weak moments that the real one lacks, so this one's may not be real."]}, "run_times": {"this_property": ["Our DFT code, r²SCAN single point with density of states (22 atoms, 243 k-points, 768-point k-mesh for the density of states, spin-polarised): 29 min on 16 vCPUs (Intel Xeon)."]}}